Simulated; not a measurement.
{"formula": "Cs3Fe2Br9", "space_group": "P6_3/mmc", "property": "electronic permittivity and Born charges", "method": {"name": "HSE06 perturbation theory, with the ions held, on the structure from r²SCAN+U+rVV10 (U = 2.5 eV on Fe), in its magnetic order and averaged over that order's domains", "program": "dft", "known_error": "In our tests of HSE06 on 15 magnetic insulators, beside four in which it gave no value or didn't finish, the electronic permittivity was typically 6% from the measured one, and no crystal's mean error was much over 10%, except in two compounds of Eu, whose values were 20 and 51% too high."}, "notes": ["The indices and the reflectance, at normal incidence, hold well below the gap and above the vibrations, and the polarisability is by Clausius and Mossotti's relation. A single permittivity is a mean over directions, and the single index and the reflectance follow from the mean electronic permittivity. The principal indices are listed lowest first, and the birefringence is their spread.", "Tensors have x along a and y in the plane of a and b, and a Born tensor is that of the atom at its site's listed position, with a row for each direction of the field. An element's sites are numbered in the structure's order.", "The structure's stability wasn't tested in HSE06.", "The remaining notes are on the crystal's structure and ground state.", "In our tests on five chlorides and bromides, the gap in r²SCAN with a U was up to 1.5 eV too narrow.", "r²SCAN+U+rVV10 can choose the wrong magnetic order, or give one to a crystal that really has none."], "values": {"electronic_permittivity": 3.62, "refractive_index": 1.9, "principal_refractive_indices": [1.89, 1.89, 1.924], "birefringence": 0.035, "reflectance_below_the_gap": 0.097, "electronic_polarisability_Å3_per_formula_unit": 50.8, "electronic_permittivity_tensor": [[3.57, 0, 0], [0, 3.57, 0], [0, 0, 3.7]], "born_charges_e": [{"site": "Cs1", "mean": 1.32, "tensor": [[1.47, 0, 0], [0, 1.47, 0], [0, 0, 1.03]]}, {"site": "Cs2", "mean": 1.4, "tensor": [[1.36, 0, 0], [0, 1.36, 0], [0, 0, 1.49]]}, {"site": "Fe", "mean": 2.84, "tensor": [[2.62, 0, 0], [0, 2.62, 0], [0, 0, 3.27]]}, {"site": "Br1", "mean": -1.18, "tensor": [[-0.62, 0, 0], [0, -1.5, 0], [0, 0, -1.44]]}, {"site": "Br2", "mean": -1.04, "tensor": [[-0.66, 0, 0], [0, -1.42, -0.42], [0, -0.48, -1.04]]}]}, "structure": {"cell": {"a": 7.524, "c": 18.628}, "sites": [["Cs", "2b", 0, 0, 0.25], ["Cs", "4f", "1/3", "2/3", 0.0802], ["Fe", "4f", "1/3", "2/3", 0.6548], ["Br", "6h", 0.5113, 0.0226, 0.25], ["Br", "12k", 0.1715, 0.343, 0.5875]], "relaxed_in": "r²SCAN+U+rVV10 (U = 2.5 eV on Fe)", "starting_structure": "a measured one from the Crystallography Open Database"}, "ground_state": {"method": "r²SCAN+U+rVV10", "program": "dft", "energy_above_hull_meV_per_atom": 0, "magnetic_order": "antiferromagnetic"}, "run_times": {"this_property": ["HSE06 single point (56 atoms, 4 k-points, spin-polarised): 92 s on 16 vCPUs (AMD EPYC).", "HSE06 DFPT permittivity and Born charges with their ground state (56 atoms, 4 k-points, further k-points of its own for the field's response, spin-polarised): 28 min on 32 vCPUs (Intel Xeon).", "Together these used 15 vCPU-hours."]}}